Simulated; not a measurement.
{"formula": "FeAl2Se3S", "space_group": "P1", "property": "band gap and magnetic moments under pressure", "method": {"name": "r²SCAN, from cells of slightly less and more volume with the shape and atoms relaxed, at 0 K", "program": "dft", "known_error": "In our tests of r²SCAN on nine mostly stiff crystals without moments, the gap's dE/d ln V was on average 1.0 eV from the measured one and its dE/dP 7 meV per GPa, though a soft crystal's error per GPa can be many times that, and those tests say nothing of a magnet's slopes."}, "notes": ["The remaining notes are on the crystal's structure and ground state.", "r²SCAN can choose the wrong magnetic order, or give one to a crystal that really has none."], "caution": "Some of these results are doubtful; see the notes after them.", "values": {"gap_slope_with_pressure_meV_per_GPa": -12.4, "gap_slope_with_log_volume_eV": 0.54, "least_direct_gap_slope_with_log_volume_eV": 0.35, "log_moment_slope_with_log_volume": 0.06, "hydrostatic_bulk_modulus_GPa": 43.2}, "structure": {"cell": {"a": 5.559, "b": 5.622, "c": 6.581, "alpha": 115.2, "beta": 114.11, "gamma": 90.72}, "sites": [["Fe", "1a", 0, 0, 0], ["Al", "1a", 0.5156, 0.5148, 0.0051], ["Al", "1a", 0.7574, 0.269, 0.5118], ["Se", "1a", 0.1368, 0.1341, 0.7443], ["Se", "1a", 0.3894, 0.882, 0.2686], ["Se", "1a", 0.8932, 0.4051, 0.2689], ["S", "1a", 0.6382, 0.6209, 0.7582]], "relaxed_in": "r²SCAN", "starting_structure": "a calculated one from the Open Quantum Materials Database"}, "ground_state": {"method": "r²SCAN", "program": "dft", "energy_above_hull_meV_per_atom": 18, "band_gap_eV": 0.79, "magnetic_order": "antiferromagnetic"}, "notes_on_the_results": {"notes": ["With 2% less and more volume (steps of 0.02 in ln V), and the shape and atoms relaxed, in the same magnetic order, the pressure changes by +0.90 and −0.83 GPa, which is a bulk modulus of 43.2 GPa. Each 1% of volume changes a by 0.38%, b by 0.34% and c by 0.30%, and the angles too.", "The r²SCAN gap changes by −11 meV when squeezed and by +10 meV when stretched, so dE/d ln V is 0.54 eV and dE/dP is −12.4 meV per GPa.", "The least direct gap changes by −7 meV when squeezed and by +7 meV when stretched, so its dE/d ln V is 0.35 eV and its dE/dP is −8.2 meV per GPa.", "The integral of the spin density's size, which is 0.57 μB per atom, changes by −0.12% when squeezed and by +0.11% when stretched, so d ln m/d ln V is 0.06.", "A slope of under 1 eV in the volume is within the method's error, so even its sign is unsure.", "The remaining notes are on the crystal's structure and ground state.", "Without a U, the gap in r²SCAN of a compound with moments on an open d shell can be several times too narrow."]}, "run_times": {"this_property": ["r²SCAN relaxation in a fixed cell, 9 runs (14 atoms, 126 k-points, spin-polarised): from 51 s (1 step) to 2.4 min (4 steps) on 16 vCPUs, summing to 15 min.", "r²SCAN single point with band energies, 3 runs (14 atoms, 126 k-points, spin-polarised): from 61 s (bands at 64 k-points) to 95 s (bands at 57 k-points) on 16 vCPUs (Intel Xeon), summing to 4.0 min.", "Together these used 5.0 vCPU-hours."]}}